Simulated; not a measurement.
{"formula": "Na2C2", "space_group": "Immm", "property": "relaxed structure and formation energy", "method": {"name": "r²SCAN", "program": "dft", "known_error": "On alloys and other crystals with few anions or none in our tests, it missed measured formation enthalpies by 0.05 eV per atom and volumes by 1.5% on average. Its competing phases and elements may have used any of our builds. Put on one zero, their energies agreed within 0.13 meV per atom in nine of ten, but about one magnetic run in fifty ended in another state."}, "notes": ["A learned potential took the relaxation's first steps, and DFT finished it. No distortion of lower symmetry was looked for, except any that an order of spins or orbitals brings, so the crystal may be unstable against one.", "The hull is built from a list of measured and predicted phases of these elements, in the same method. Most of those were relaxed by a learned potential and then loosely by DFT, which in a few left the potential's cell as it was.", "The formation energy is relative to bcc Na and graphite.", "The gap in r²SCAN is typically 20 to 30% too narrow, by our tests."], "values": {"formation_energy_eV_per_atom": 0.114, "energy_above_hull_meV_per_atom": 114, "cohesive_energy_eV_per_atom": 4.23, "band_gap_eV": 3.79, "gap_is_direct": false, "least_direct_gap_eV": 3.82, "density_g_per_cm3": 1.65, "volume_Å3_per_atom": 17.59, "magnetic_order": "none", "dimensions_of_bonding": 3, "is_polar": false, "nearest_neighbours_Å": {"C–C": 1.25, "Na–C": 2.59}, "neighbours": {"Na": "6 C (2 at 2.59 and 4 at 2.69 Å)", "C": "1 C at 1.25 Å and 6 Na (2 at 2.59 and 4 at 2.69 Å)"}, "shortest_distances_of_other_pairs_Å": {"Na–Na": 3.1}, "lowest_mixture_of_other_formulas": [{"formula": "NaC64", "space_group": "P6_3/mmc", "share_of_atoms": 0.508, "formation_energy_eV_per_atom": -0.001, "structure_is_from": "the Materials Project"}, {"formula": "Na", "share_of_atoms": 0.492}], "energy_above_that_mixture_meV_per_atom": 114}, "measured": ["Measured at an unlisted temperature: a = 4.189 Å, b = 5.386 Å and c = 6.401 Å (Klöss et al., Zeitschrift für anorganische und allgemeine Chemie 628, 2701, 2002; COD 1531708). The relaxed volume is 2.5% smaller. In the measured cell, the relaxed fractional coordinates put every atom within 0.03 Å of its measured place. One C atom's nearest C in the measured crystal lies at 1.20 Å, and in the relaxed one those two lie 1.25 Å apart. Either the calculation or the measurement may be at fault, since published coordinates are often much less sure than the cell.", "Measured on Na2C2 (I41/acd): density 1.575 g/cm³ (288 K).", "Measured on Na2C2 (tetragonal, I41/acd): density 1.575 g/cm³.", "Measured on Na2C2 (I41/acd): formation enthalpy 17.16 kJ/mol, or 0.04446 eV/atom (298 K).", "Measured on Na2C2 (I41/acd): formation enthalpy 17.16 kJ/mol (298 K).", "Measured: volume 18.05 Å³/atom (diffraction)."], "structure": {"cell": {"a": 4.123, "b": 5.401, "c": 6.321}, "sites": [["Na", "4i", 0, 0, 0.2455], ["C", "4g", 0, 0.384, 0]], "relaxed_in": "r²SCAN", "before_relaxation": {"source": "a measured one from the Crystallography Open Database", "space_group": "Immm", "cell": {"a": 4.189, "b": 5.386, "c": 6.401}, "sites": [["Na", "4i", 0, 0, 0.2446], ["C", "4g", 0, 0.3886, 0]]}}, "notes_on_the_results": {"notes": ["Through its 6 C, Na shares a face with 1 Na, edges with 9 Na, and corners with 8 Na (Na–C–Na 123°).", "Another structure of this formula, a measured one (COD 1541942) in space group I4_1/acd, is level with the crystal, and has nearly the same volume.", "The relaxed crystal is itself among the listed phases, one from the Materials Project, and the Materials Project or the COD lists a sample in its space group.", "No moments survive from a start with parallel spins.", "The band gap is indirect, from the zone-boundary point k = (0.5, 0.5, 0.5) to the zone-boundary point k = (0.5, 0.5, 0). The least direct gap lies at the zone-boundary point k = (0.5, 0.5, 0). Here k is in the reciprocal axes of the conventional cell."]}, "run_times": {"relaxation_and_ground_state": ["r²SCAN single point, 2 runs (4 atoms): 6 s (144 k-points, spin-polarised) and 6 s (576 k-points) on 4 vCPUs (AMD EPYC).", "r²SCAN relaxation (4 atoms, 144 k-points, 5 steps): 6 s on 4 vCPUs (AMD EPYC).", "r²SCAN single point with band energies, 2 runs (4 atoms, 144 k-points): 5 s (bands at 19 k-points) and 6 s (bands at 139 k-points) on 4 vCPUs (AMD EPYC).", "Together these used 1.9 vCPU-minutes."]}}